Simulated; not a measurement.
{"formula": "Sc4RuCu2", "space_group": "R-3m", "property": "Mössbauer parameters", "of": {"nucleus": "99Ru"}, "method": {"name": "r²SCAN", "program": "dft", "known_error": "In our tests its isomer shifts missed 11 measured ones by 0.06 mm/s on average, of a range of 1.9."}, "notes": ["The parameters are for atoms at rest. Velocities are for the γ ray of 89.4 keV. The coupling is eQVzz, for the excited level's tabulated quadrupole moment Q of +231 mb (Stone, IAEA, INDC(NDS)-0833, 2021).", "The isomer shift is against Ru metal, from the density at the nucleus by a straight line that is fitted to the measured shifts of 11 sites. Four of those are complex ions, which we calculated in salts of our own choice. We haven't compared this nucleus's calculated couplings with measured ones."], "structure": {"cell": {"a": 4.537, "c": 21.991}, "sites": [["Sc", "6c", 0, 0, 0.1243], ["Sc", "6c", 0, 0, 0.3768], ["Ru", "3a", 0, 0, 0], ["Cu", "6c", 0, 0, 0.2552]], "relaxed_in": "r²SCAN", "starting_structure": "a calculated one from the Alexandria database"}, "values": {"sites": {"Ru": {"isomer_shift_mm_per_s": 0.08, "quadrupole_coupling_mm_per_s": 0.13, "Vzz_1e21_V_per_m2": 1.69, "asymmetry": 0, "Vzz_axis": "along c (towards a neighbouring Sc)"}}}, "ground_state": {"method": "r²SCAN", "program": "dft", "energy_above_hull_meV_per_atom": 79, "magnetic_order": "none"}, "notes_on_the_results": {"notes": ["By Löwdin's projections, Ru's d orbitals hold 7.62 electrons, and dxy + dx²−y² − (dxz + dyz)/2 − dz² is +0.05, with z along the axis of Vzz. These counts move charge from anions to cations, so they compare only between sites with like neighbours, and to about 0.03 electron. A positive imbalance makes Vzz more positive, but uneven p orbitals, which aren't counted, often outweigh it."]}, "run_times": {"this_property": ["r²SCAN single point with electric field gradients (7 atoms, 2,916 k-points): 17 s on 16 vCPUs (AMD EPYC).", "r²SCAN single point with electric field gradients (7 atoms, 1,372 k-points): 17 s on 4 vCPUs (AMD EPYC).", "r²SCAN single point (7 atoms, 864 k-points): 26 s on 4 vCPUs (Intel Xeon).", "Together these used 7.4 vCPU-minutes."]}}